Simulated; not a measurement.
{"formula": "Sr3Ge3Si", "space_group": "C2/m", "property": "electric field gradients and quadrupole couplings", "method": {"name": "r²SCAN", "program": "dft", "known_error": "In our tests on 74 crystals, 83 quadrupole couplings of various elements lay typically 10% from the measured ones, and within 25% four times in five, though small ones can be far off."}, "notes": ["The gradients are for atoms at rest. Vzz is the tensor's principal value of largest size. A coupling is the size of eQVzz/h, for the isotope's tabulated quadrupole moment Q (Stone, IAEA, INDC(NDS)-0833, 2021). A site's number counts its element's sites in the structure's order."], "caution": "Some of these results are doubtful; see the notes after them.", "values": {"sites": {"Sr1": {"Vzz_1e21_V_per_m2": -4.04, "asymmetry": 0.94, "isotope": "87Sr", "quadrupole_coupling_size_MHz": 29.8, "highest_NQR_line_MHz": 4.59}, "Sr2": {"Vzz_1e21_V_per_m2": 1.85, "asymmetry": 0.79, "isotope": "87Sr", "quadrupole_coupling_size_MHz": 13.6, "highest_NQR_line_MHz": 2.15}, "Sr3": {"Vzz_1e21_V_per_m2": -2.15, "asymmetry": 0.1, "isotope": "87Sr", "quadrupole_coupling_size_MHz": 15.8, "highest_NQR_line_MHz": 2.64}, "Ge1": {"Vzz_1e21_V_per_m2": -12.1, "asymmetry": 0.89, "Vzz_axis": "at 89° to its shortest bond (to Si)", "isotope": "73Ge", "quadrupole_coupling_size_MHz": 57.2, "highest_NQR_line_MHz": 8.89}, "Ge2": {"Vzz_1e21_V_per_m2": -12.1, "asymmetry": 0.58, "Vzz_axis": "along b", "isotope": "73Ge", "quadrupole_coupling_size_MHz": 57.3, "highest_NQR_line_MHz": 9.28}, "Ge3": {"Vzz_1e21_V_per_m2": -13.1, "asymmetry": 0.42, "Vzz_axis": "along b", "isotope": "73Ge", "quadrupole_coupling_size_MHz": 62.3, "highest_NQR_line_MHz": 10.2}, "Si": {"Vzz_1e21_V_per_m2": -2.84, "asymmetry": 0.34}}}, "structure": {"cell": {"a": 11.667, "b": 4.765, "c": 14.275, "beta": 110.42}, "sites": [["Sr", "4i", 0.019, 0, 0.3843], ["Sr", "4i", 0.1033, 0, 0.9213], ["Sr", "4i", 0.237, 0, 0.2323], ["Ge", "4i", 0.3141, 0, 0.459], ["Ge", "4i", 0.3979, 0, 0.9231], ["Ge", "4i", 0.4709, 0, 0.7676], ["Si", "4i", 0.2684, 0, 0.6163]], "relaxed_in": "r²SCAN", "starting_structure": "a calculated one from the Alexandria database"}, "ground_state": {"method": "r²SCAN", "program": "dft", "energy_above_hull_meV_per_atom": 76, "magnetic_order": "none"}, "notes_on_the_results": {"notes": ["By Löwdin's projections, Ge1's p orbital along the axis of Vzz holds 1.13 electrons, and the two across it 0.83 each on average; Ge2's p orbital along the axis of Vzz holds 1.18 electrons, and the two across it 0.89 each on average; Ge3's p orbital along the axis of Vzz holds 1.20 electrons, and the two across it 0.90 each on average. These counts move charge from anions to cations, so they compare only between sites with like neighbours, and to about 0.03 electron. In our tests such counts followed large changes of a gradient, but not always those of about 10%.", "At Sr1, Sr2, Sr3 and Si, a coarser mesh of k-points may change the gradient by up to a quarter, or by 0.04 × 10²¹ V/m² where it is small.", "Where the asymmetry is near 1, Vzz's sign and axis say little."]}, "run_times": {"this_property": ["r²SCAN single point with electric field gradients, 2 runs (14 atoms): 15 s (288 k-points) and 21 s (540 k-points) on 16 vCPUs (AMD EPYC).", "r²SCAN single point (14 atoms, 288 k-points): 14 s on 16 vCPUs (AMD EPYC).", "Together these used 13 vCPU-minutes."]}}